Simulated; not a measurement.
{"formula": "Pb3Se2At2", "space_group": "C2/m", "property": "effective masses", "method": {"name": "r²SCAN+rVV10 without spin–orbit coupling or phonons, as the bare bands' conductivity masses, averaged over each edge's carriers at 300 K", "program": "The DFT code and BoltzTraP2 26.3.1", "known_error": "In our tests on two lead chalcogenides, of whose gaps spin–orbit coupling takes much, masses without it were about four times the measured ones or more."}, "notes": ["A carrier's mass is the harmonic mean over directions.", "The distance to the next band is the least at one k-point, among the states within 0.1 eV of the edge.", "Coordinates of k are in the reciprocal axes of the conventional cell.", "The remaining notes are on the crystal's structure and ground state.", "Nearly all the compounds of At from which the hull is built are copies of like elements' compounds, so a missing competing phase is likelier than usual.", "Spin–orbit coupling, left out unless a result names it, is strong in At. In our r²SCAN tests it raised four astatides' formation energies by 0.2 eV per At atom, lowered KAtF₄'s by as much, and narrowed the astatides' gaps by up to 0.9 eV.", "The ground state's two gaps alone don't show whether spin–orbit coupling has inverted the bands.", "Without spin–orbit coupling, the gap in r²SCAN+rVV10 of a compound of Pb, Bi or Po can be far wider than the real one, as it is in PbTe and Bi₂Te₃.", "With spin–orbit coupling a gap in r²SCAN+rVV10 is usually too narrow, unless the bands are inverted, so it needn't be nearer the real one than the gap without."], "caution": "Some of these results are doubtful; see the notes after them.", "values": {"electron_mass_mₑ": 0.26, "electron_masses_by_direction_mₑ": {"along b": 0.19, "at 3° from [101]": 0.28, "at 20° from c": 0.37}, "electron_density_of_states_mass_mₑ": 0.4, "effective_density_of_conduction_states_at_300_K_per_cm3": 6.3e+18, "conduction_bottom_at": "near k = (0.79, 0, 0.12)", "distance_to_the_next_conduction_band_eV": 0.46, "hole_mass_mₑ": 0.38, "hole_masses_by_direction_mₑ": {"along b": 0.23, "at 7° from [10−1]": 0.42, "at 20° from the normal to the ab plane": 0.9}, "hole_density_of_states_mass_mₑ": 0.65, "effective_density_of_valence_states_at_300_K_per_cm3": 1.3e+19, "valence_top_at": "near k = (0.79, 0, 0.12)", "distance_to_the_next_valence_band_eV": 0.49}, "structure": {"cell": {"a": 14.477, "b": 4.379, "c": 8.19, "beta": 98.39}, "sites": [["Pb", "2a", 0, 0, 0], ["Pb", "4i", 0.2452, 0, 0.781], ["Se", "4i", 0.3691, 0, 0.0926], ["At", "4i", 0.113, 0, 0.3793]], "relaxed_in": "r²SCAN+rVV10", "starting_structure": "a guess, made by putting other elements into another crystal's structure, with its cell estimated from like compounds, by learned potentials and a fit to DFT's volumes"}, "ground_state": {"method": "r²SCAN+rVV10", "program": "dft", "energy_above_hull_meV_per_atom": 32, "magnetic_order": "none"}, "notes_on_the_results": {"notes": ["Spin–orbit coupling, which is left out, takes much of HSE06's gap, so the real masses may be far from these, and even several times lighter.", "Spin–orbit coupling may invert these bands, which would make these masses false."]}, "run_times": {"this_property": ["r²SCAN+rVV10 single point with band energies, 2 runs (7 atoms, 48 k-points): 30 s (bands at 1 k-point) and 44 s (bands at 58 k-points) on 4 vCPUs (Intel Xeon).", "r²SCAN+rVV10 single point with band energies, 5 runs (7 atoms, 48 k-points): from 14 s (bands at 261 k-points) to 29 s (bands at 244 k-points) on 16 vCPUs (Intel Xeon), summing to 1.8 min.", "BoltzTraP2, band interpolation and Boltzmann transport (7 atoms, 3 bands, 689 irreducible k-points): 30 s on 4 vCPUs (AMD EPYC).", "Together these used 35 vCPU-minutes."]}}